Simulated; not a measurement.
{"formula": "Ti3O3N2", "space_group": "Cmcm", "property": "Bader charges", "method": {"name": "r²SCAN, with Bader's analysis of the density", "program": "our DFT code", "known_error": "In our tests on over 100 crystals, our DFT code's and VASP's mean charges of an element differed by 0.01 e in the median, and by about 0.3 e at most, in perchlorates, where our DFT code's match a calculation with all the electrons."}, "notes": ["Sites are numbered by element in the order of the structure's list, and are given only where an element's atoms differ by 0.05 e or more.", "A Bader charge is not an oxidation state: in a salt it's usually smaller, and in an alloy it also counts how the atoms share the space.", "Our own script averages the atoms' charges, and gives any maximum of the density on a bond between two like atoms of a non-metal or metalloid to those atoms.", "The remaining notes are on the crystal's structure and ground state.", "The gap in r²SCAN is typically 20 to 30% too narrow, by our tests."], "structure": {"cell": {"a": 3.813, "b": 9.749, "c": 9.833}, "sites": [["Ti", "4c", 0, 0.1992, 0.25], ["Ti", "8f", 0, 0.1433, 0.5528], ["O", "4c", 0, 0.7511, 0.25], ["O", "8f", 0, 0.0449, 0.118], ["N", "8f", 0, 0.3071, 0.0772]], "relaxed_in": "r²SCAN", "starting_structure": "a calculated one from the Materials Project"}, "values": {"mean_charges_e": {"Ti": 2.23, "O": -1.23, "N": -1.51}, "charges_of_unlike_sites_e": {"Ti1": 2.27, "Ti2": 2.21, "O1": -1.28, "O2": -1.2}, "mean_basin_volumes_Å3": {"Ti": 7.2, "O": 14.0, "N": 13.9}}, "ground_state": {"method": "r²SCAN", "program": "our DFT code", "energy_above_hull_meV_per_atom": 14, "magnetic_order": "none"}, "run_times": {"this_property": ["Our DFT code, r²SCAN single point with Bader charges (16 atoms, 240 k-points): 32 s on 4 vCPUs (Intel Xeon)."]}}